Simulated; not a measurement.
{"formula": "CoC2O4·4H2O", "space_group": "P-1", "property": "electric field gradients and quadrupole couplings", "method": {"name": "r²SCAN+U+rVV10 (U = 2.3 eV on Co)", "program": "dft", "known_error": "In our tests on 74 crystals, none a known magnet or with a U, 83 quadrupole couplings lay typically 10% from the measured ones, but small ones can be far off, and in four salts with nearly degenerate d orbitals Fe's Mössbauer splittings were mostly 1.6 to 3 times too large."}, "notes": ["The gradients are for atoms at rest. Vzz is the tensor's principal value of largest size. A coupling is the size of eQVzz/h, for the isotope's tabulated quadrupole moment Q (Stone, IAEA, INDC(NDS)-0833, 2021). A site's number counts its element's sites in the structure's order.", "The gradients are those of the magnetic state, whose order, uneven filling of the orbitals or slight distortion can give a site a gradient or an asymmetry that the structure's symmetry forbids. Where it makes a site's atoms differ, the largest is given. An NQR line leaves out the hyperfine field of that order, which would split it.", "Our tests had no ²H. Where water or a CH₃, NH₃ or NH₄ group turns, a measured coupling is an average, and can be far smaller.", "The remaining notes are on the crystal's structure and ground state.", "In our tests on oxides, the gap in r²SCAN with a U missed measured ones by 0.5 eV on average, and was about as often too wide as too narrow.", "r²SCAN+U+rVV10 can choose the wrong magnetic order, or give one to a crystal that really has none."], "caution": "Some of these results are doubtful; see the notes after them.", "values": {"sites": {"Co1": {"Vzz_1e21_V_per_m2": -10.5, "asymmetry": 0.35, "Vzz_axis": "at 88° to its shortest bond (to O)", "isotope": "59Co", "quadrupole_coupling_size_MHz": 107, "highest_NQR_line_MHz": 22.7}, "Co2": {"Vzz_1e21_V_per_m2": -11.3, "asymmetry": 0.11, "Vzz_axis": "at 90° to its shortest bond (to O)", "isotope": "59Co", "quadrupole_coupling_size_MHz": 114, "highest_NQR_line_MHz": 24.5}, "H1": {"Vzz_1e21_V_per_m2": 3.44, "asymmetry": 0.12, "isotope": "2H", "quadrupole_coupling_size_MHz": 0.238, "highest_NQR_line_MHz": 0.186}, "H2": {"Vzz_1e21_V_per_m2": 3.34, "asymmetry": 0.13, "isotope": "2H", "quadrupole_coupling_size_MHz": 0.231, "highest_NQR_line_MHz": 0.181}, "H3": {"Vzz_1e21_V_per_m2": 3.25, "asymmetry": 0.1, "isotope": "2H", "quadrupole_coupling_size_MHz": 0.224, "highest_NQR_line_MHz": 0.174}, "H4": {"Vzz_1e21_V_per_m2": 3.53, "asymmetry": 0.13, "isotope": "2H", "quadrupole_coupling_size_MHz": 0.244, "highest_NQR_line_MHz": 0.191}, "H5": {"Vzz_1e21_V_per_m2": 3.64, "asymmetry": 0.11, "isotope": "2H", "quadrupole_coupling_size_MHz": 0.252, "highest_NQR_line_MHz": 0.196}, "H6": {"Vzz_1e21_V_per_m2": 3.32, "asymmetry": 0.1, "isotope": "2H", "quadrupole_coupling_size_MHz": 0.229, "highest_NQR_line_MHz": 0.178}, "H7": {"Vzz_1e21_V_per_m2": 3.5, "asymmetry": 0.12, "isotope": "2H", "quadrupole_coupling_size_MHz": 0.242, "highest_NQR_line_MHz": 0.189}, "H8": {"Vzz_1e21_V_per_m2": 3.44, "asymmetry": 0.13, "isotope": "2H", "quadrupole_coupling_size_MHz": 0.238, "highest_NQR_line_MHz": 0.186}, "H9": {"Vzz_1e21_V_per_m2": 3.03, "asymmetry": 0.13, "isotope": "2H", "quadrupole_coupling_size_MHz": 0.209, "highest_NQR_line_MHz": 0.164}, "H10": {"Vzz_1e21_V_per_m2": 3.57, "asymmetry": 0.09, "isotope": "2H", "quadrupole_coupling_size_MHz": 0.247, "highest_NQR_line_MHz": 0.191}, "H11": {"Vzz_1e21_V_per_m2": 4.15, "asymmetry": 0.1, "isotope": "2H", "quadrupole_coupling_size_MHz": 0.287, "highest_NQR_line_MHz": 0.222}, "H12": {"Vzz_1e21_V_per_m2": 3.53, "asymmetry": 0.09, "isotope": "2H", "quadrupole_coupling_size_MHz": 0.244, "highest_NQR_line_MHz": 0.188}, "C1": {"Vzz_1e21_V_per_m2": 3.74, "asymmetry": 0.32}, "C2": {"Vzz_1e21_V_per_m2": 3.72, "asymmetry": 0.3}, "C3": {"Vzz_1e21_V_per_m2": 3.72, "asymmetry": 0.3}, "O1": {"Vzz_1e21_V_per_m2": -10.8, "asymmetry": 0.69, "isotope": "17O", "quadrupole_coupling_size_MHz": 6.69, "highest_NQR_line_MHz": 1.86}, "O2": {"Vzz_1e21_V_per_m2": -10.4, "asymmetry": 0.84, "isotope": "17O", "quadrupole_coupling_size_MHz": 6.41, "highest_NQR_line_MHz": 1.74}, "O3": {"Vzz_1e21_V_per_m2": -11.1, "asymmetry": 0.66, "isotope": "17O", "quadrupole_coupling_size_MHz": 6.85, "highest_NQR_line_MHz": 1.92}, "O4": {"Vzz_1e21_V_per_m2": -10.3, "asymmetry": 0.79, "isotope": "17O", "quadrupole_coupling_size_MHz": 6.35, "highest_NQR_line_MHz": 1.74}, "O5": {"Vzz_1e21_V_per_m2": -10.4, "asymmetry": 0.78, "isotope": "17O", "quadrupole_coupling_size_MHz": 6.43, "highest_NQR_line_MHz": 1.76}, "O6": {"Vzz_1e21_V_per_m2": -10.8, "asymmetry": 0.75, "isotope": "17O", "quadrupole_coupling_size_MHz": 6.7, "highest_NQR_line_MHz": 1.85}, "O7": {"Vzz_1e21_V_per_m2": -13.8, "asymmetry": 0.71, "isotope": "17O", "quadrupole_coupling_size_MHz": 8.57, "highest_NQR_line_MHz": 2.38}, "O8": {"Vzz_1e21_V_per_m2": -13.0, "asymmetry": 0.78, "isotope": "17O", "quadrupole_coupling_size_MHz": 8.04, "highest_NQR_line_MHz": 2.21}, "O9": {"Vzz_1e21_V_per_m2": -13.3, "asymmetry": 0.74, "isotope": "17O", "quadrupole_coupling_size_MHz": 8.24, "highest_NQR_line_MHz": 2.27}, "O10": {"Vzz_1e21_V_per_m2": -11.5, "asymmetry": 0.98, "isotope": "17O", "quadrupole_coupling_size_MHz": 7.12, "highest_NQR_line_MHz": 1.89}, "O11": {"Vzz_1e21_V_per_m2": -11.5, "asymmetry": 0.98, "isotope": "17O", "quadrupole_coupling_size_MHz": 7.1, "highest_NQR_line_MHz": 1.89}, "O12": {"Vzz_1e21_V_per_m2": -13.7, "asymmetry": 0.83, "isotope": "17O", "quadrupole_coupling_size_MHz": 8.5, "highest_NQR_line_MHz": 2.31}}}, "structure": {"cell": {"a": 5.989, "b": 8.63, "c": 10.998, "alpha": 68.26, "beta": 80.62, "gamma": 72.47}, "sites": [["Co", "1a", 0, 0, 0], ["Co", "2i", 0.0158, 0.3549, 0.3162], ["H", "2i", 0.2329, 0.5589, 0.1293], ["H", "2i", 0.3153, 0.8207, 0.601], ["H", "2i", 0.3035, 0.7785, 0.2826], ["H", "2i", 0.3135, 0.4023, 0.933], ["H", "2i", 0.3108, 0.0516, 0.8001], ["H", "2i", 0.3072, 0.0952, 0.5898], ["H", "2i", 0.3326, 0.5242, 0.2622], ["H", "2i", 0.3159, 0.7238, 0.4996], ["H", "2i", 0.3448, 0.1427, 0.9002], ["H", "2i", 0.4627, 0.3552, 0.6591], ["H", "2i", 0.4701, 0.7457, -0.0019], ["H", "2i", 0.4695, 0.0432, 0.3402], ["C", "2i", 0.061, 0.735, 0.8927], ["C", "2i", 0.0913, 0.4185, 0.5385], ["C", "2i", 0.1058, 0.1025, 0.1964], ["O", "2i", 0.1158, 0.6027, 0.8611], ["O", "2i", 0.1309, 0.7475, 0.9898], ["O", "2i", 0.1512, 0.4152, 0.6435], ["O", "2i", 0.1579, 0.9679, 0.1675], ["O", "2i", 0.1667, 0.3005, 0.4896], ["O", "2i", 0.1752, 0.1169, 0.2926], ["O", "2i", 0.2761, 0.7247, 0.5894], ["O", "2i", 0.2845, 0.4675, 0.2122], ["O", "2i", 0.2917, 0.0503, 0.8902], ["O", "2i", 0.3612, 0.9799, 0.6553], ["O", "2i", 0.3665, 0.6675, 0.3513], ["O", "2i", 0.3814, 0.2774, 0.9663]], "relaxed_in": "r²SCAN+U+rVV10 (U = 2.3 eV on Co)", "starting_structure": "a calculated one from the Materials Project"}, "ground_state": {"method": "r²SCAN+U+rVV10", "program": "dft", "energy_above_hull_meV_per_atom": 29, "magnetic_order": "antiferromagnetic"}, "notes_on_the_results": {"notes": ["By Löwdin's projections, Co1's d orbitals hold 7.23 electrons, and dxy + dx²−y² − (dxz + dyz)/2 − dz² is −0.39, with z along the axis of Vzz; Co2's d orbitals hold 7.22 electrons, and dxy + dx²−y² − (dxz + dyz)/2 − dz² is −0.37, with z along the axis of Vzz. These counts move charge from anions to cations, so they compare only between sites with like neighbours, and to about 0.03 electron. A positive imbalance makes Vzz more positive, but uneven p orbitals, which aren't counted, often outweigh it.", "Where the asymmetry is near 1, Vzz's sign and axis say little.", "The remaining notes are on the crystal's structure and ground state.", "The electrons with a U may settle in several states, and this is the lowest that a search found in this cell."]}, "run_times": {"this_property": ["r²SCAN+U+rVV10 single point with electric field gradients (114 atoms, 48 k-points, spin-polarised): 3.8 min on 16 vCPUs (AMD EPYC).", "r²SCAN+U+rVV10 single point (114 atoms, 48 k-points, spin-polarised): 9.1 min on 16 vCPUs (AMD EPYC).", "Together these used 3.4 vCPU-hours."]}}